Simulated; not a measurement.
{"series": "on several surfaces: first WCl₅ binds at X–H and loses Cl as HCl; and in this step N₂H₄ replaces the grafted group's Cl with NHNH₂, releasing HCl", "what_changes": "the surface", "about": "These values are gathered from the members' own records, and the series may have further members that aren't given here. A pair of members is compared in the methods that have both. The methods disagree on it if two put it in opposite orders, each by more than any stated margin, and it's otherwise too close to tell if one is within that margin. Signs are counted likewise. A percentage is null where the mean size is within the margin. Agreement between methods doesn't show that they're right.", "quantities": [{"quantity": "the barrier from the lowest earlier minimum on the surface to the saddle, in eV", "methods_and_checks": [{"for": ["α-cristobalite SiO₂(101) with 4.9 single silanols per nm²"], "about": "Plane-wave PAW DFT on slabs in the DFT code, with no zero-point terms. A learned potential proposed the structures, r²SCAN+rVV10 converged them, and any other method is a single point on those. This sort of step missed our check against measurements. Against 4 measured apparent activation energies, of silanes with silica's OH and of water with Al–CH₃, with zero-point terms added, r²SCAN+rVV10 was off by 0.27 eV on average (31% of their mean size), and too low in 2. On the same structures the error was 0.26 eV (30%) in HSE06-D3(BJ), 0.28 eV (33%) in rev-vdW-DF2, 0.48 eV (56%) in RPBE. Of 5 differences over 0.3 eV between those cases, r²SCAN+rVV10 had the right sign in 3, and was off by 0.45 eV (55%) on average. One reference was measured in supercritical CO₂, and one is our slope through two measured rates. No barrier of a metal precursor, or on a nitride, was checked. As a rough test of energies, one molecule's ligand exchanges in r²SCAN+rVV10 released this share of a whole cycle's measured heat, which includes the film's condensation: 72% for Al₂O₃. RPBE has no dispersion term, so can put a state that dispersion binds, as it does a large adsorbed molecule, far too high. The methods' agreement is therefore also counted without it. A value “on a cluster” is a hybrid's on the slab, corrected to the named method on a cluster that is cut from it, and so isn't independent of that hybrid's."}, {"for": ["β-Si₃N₄(0001) with 6.0 NH₂ and 6.0 NH per nm²"], "about": "Plane-wave PAW DFT on slabs in the DFT code, with no zero-point terms. A learned potential proposed the structures, r²SCAN+rVV10 converged them, and any other method is a single point on those. This sort of step missed our check against measurements. Against 4 measured apparent activation energies, of silanes with silica's OH and of water with Al–CH₃, with zero-point terms added, r²SCAN+rVV10 was off by 0.27 eV on average (31% of their mean size), and too low in 2. On the same structures the error was 0.26 eV (30%) in HSE06-D3(BJ), 0.28 eV (33%) in rev-vdW-DF2, 0.48 eV (56%) in RPBE. Of 5 differences over 0.3 eV between those cases, r²SCAN+rVV10 had the right sign in 3, and was off by 0.45 eV (55%) on average. One reference was measured in supercritical CO₂, and one is our slope through two measured rates. No barrier of a metal precursor, or on a nitride, was checked. As a rough test of energies, one molecule's ligand exchanges in r²SCAN+rVV10 released this share of a whole cycle's measured heat, which includes the film's condensation: 72% for Al₂O₃. RPBE has no dispersion term, so can put a state that dispersion binds, as it does a large adsorbed molecule, far too high. The methods' agreement is therefore also counted without it."}], "members": [{"member": "α-cristobalite SiO₂(101) with 4.9 single silanols per nm²", "note": "Its own record lists a doubt. Its saddle is very loose, or another motion's.", "r²SCAN+rVV10": 1.33, "HSE06-D3(BJ)": 1.38, "rev-vdW-DF2": 1.29, "RPBE": 1.32, "ωB97M-V on a cluster": 1.3}, {"member": "β-Si₃N₄(0001) with 6.0 NH₂ and 6.0 NH per nm²", "note": "Its own record lists a doubt.", "r²SCAN+rVV10": 1.23, "HSE06-D3(BJ)": 1.22, "rev-vdW-DF2": 1.14, "RPBE": 1.21, "ωB97M-V": 1.26}], "agreement": {"margin": 0.03, "all methods but RPBE and ωB97M-V on a cluster": {"on_each_member's_sign": {"agree": 2, "disagree": 0}, "on_each_pair's_order": {"agree": 1, "disagree": 0}}, "all methods": {"on_each_member's_sign": {"agree": 2, "disagree": 0}, "on_each_pair's_order": {"agree": 1, "disagree": 0}}, "HSE06-D3(BJ) against r²SCAN+rVV10": {"on_each_member's_sign": {"agree": 2, "disagree": 0}, "on_each_pair's_order": {"agree": 1, "disagree": 0}, "mean_difference": 0.02, "mean_absolute_difference_as_percent_of_the_mean_size": 2.3, "mean_absolute_difference_in_changes_between_members_as_percent_of_their_mean_size": 60.0}, "rev-vdW-DF2 against r²SCAN+rVV10": {"on_each_member's_sign": {"agree": 2, "disagree": 0}, "on_each_pair's_order": {"agree": 1, "disagree": 0}, "mean_difference": -0.065, "mean_absolute_difference_as_percent_of_the_mean_size": 5.1, "mean_absolute_difference_in_changes_between_members_as_percent_of_their_mean_size": 50.0}, "RPBE against r²SCAN+rVV10": {"on_each_member's_sign": {"agree": 2, "disagree": 0}, "on_each_pair's_order": {"agree": 1, "disagree": 0}, "mean_difference": -0.015, "mean_absolute_difference_as_percent_of_the_mean_size": 1.2, "mean_absolute_difference_in_changes_between_members_as_percent_of_their_mean_size": 10.0}}}, {"quantity": "the largest rise on the whole way from the reactants to the products, any desorption included, in eV", "methods_and_checks": [{"for": ["α-cristobalite SiO₂(101) with 4.9 single silanols per nm²"], "about": "Plane-wave PAW DFT on slabs in the DFT code, with no zero-point terms. A learned potential proposed the structures, r²SCAN+rVV10 converged them, and any other method is a single point on those. This sort of step missed our check against measurements. Against 4 measured apparent activation energies, of silanes with silica's OH and of water with Al–CH₃, with zero-point terms added, r²SCAN+rVV10 was off by 0.27 eV on average (31% of their mean size), and too low in 2. On the same structures the error was 0.26 eV (30%) in HSE06-D3(BJ), 0.28 eV (33%) in rev-vdW-DF2, 0.48 eV (56%) in RPBE. Of 5 differences over 0.3 eV between those cases, r²SCAN+rVV10 had the right sign in 3, and was off by 0.45 eV (55%) on average. One reference was measured in supercritical CO₂, and one is our slope through two measured rates. No barrier of a metal precursor, or on a nitride, was checked. As a rough test of energies, one molecule's ligand exchanges in r²SCAN+rVV10 released this share of a whole cycle's measured heat, which includes the film's condensation: 72% for Al₂O₃. RPBE has no dispersion term, so can put a state that dispersion binds, as it does a large adsorbed molecule, far too high. The methods' agreement is therefore also counted without it. A value “on a cluster” is a hybrid's on the slab, corrected to the named method on a cluster that is cut from it, and so isn't independent of that hybrid's."}, {"for": ["β-Si₃N₄(0001) with 6.0 NH₂ and 6.0 NH per nm²"], "about": "Plane-wave PAW DFT on slabs in the DFT code, with no zero-point terms. A learned potential proposed the structures, r²SCAN+rVV10 converged them, and any other method is a single point on those. This sort of step missed our check against measurements. Against 4 measured apparent activation energies, of silanes with silica's OH and of water with Al–CH₃, with zero-point terms added, r²SCAN+rVV10 was off by 0.27 eV on average (31% of their mean size), and too low in 2. On the same structures the error was 0.26 eV (30%) in HSE06-D3(BJ), 0.28 eV (33%) in rev-vdW-DF2, 0.48 eV (56%) in RPBE. Of 5 differences over 0.3 eV between those cases, r²SCAN+rVV10 had the right sign in 3, and was off by 0.45 eV (55%) on average. One reference was measured in supercritical CO₂, and one is our slope through two measured rates. No barrier of a metal precursor, or on a nitride, was checked. As a rough test of energies, one molecule's ligand exchanges in r²SCAN+rVV10 released this share of a whole cycle's measured heat, which includes the film's condensation: 72% for Al₂O₃. RPBE has no dispersion term, so can put a state that dispersion binds, as it does a large adsorbed molecule, far too high. The methods' agreement is therefore also counted without it."}], "members": [{"member": "α-cristobalite SiO₂(101) with 4.9 single silanols per nm²", "note": "Its own record lists a doubt.", "r²SCAN+rVV10": 1.83, "HSE06-D3(BJ)": 1.75, "rev-vdW-DF2": 1.68, "RPBE": 1.32, "ωB97M-V on a cluster": 1.77}, {"member": "β-Si₃N₄(0001) with 6.0 NH₂ and 6.0 NH per nm²", "note": "Its own record lists a doubt.", "r²SCAN+rVV10": 1.67, "HSE06-D3(BJ)": 1.66, "rev-vdW-DF2": 1.54, "RPBE": 1.21, "ωB97M-V": 1.65}], "agreement": {"margin": 0.03, "all methods but RPBE and ωB97M-V on a cluster": {"on_each_member's_sign": {"agree": 2, "disagree": 0}, "on_each_pair's_order": {"agree": 1, "disagree": 0}}, "all methods": {"on_each_member's_sign": {"agree": 2, "disagree": 0}, "on_each_pair's_order": {"agree": 1, "disagree": 0}}, "HSE06-D3(BJ) against r²SCAN+rVV10": {"on_each_member's_sign": {"agree": 2, "disagree": 0}, "on_each_pair's_order": {"agree": 1, "disagree": 0}, "mean_difference": -0.045, "mean_absolute_difference_as_percent_of_the_mean_size": 2.6, "mean_absolute_difference_in_changes_between_members_as_percent_of_their_mean_size": 43.8}, "rev-vdW-DF2 against r²SCAN+rVV10": {"on_each_member's_sign": {"agree": 2, "disagree": 0}, "on_each_pair's_order": {"agree": 1, "disagree": 0}, "mean_difference": -0.14, "mean_absolute_difference_as_percent_of_the_mean_size": 8.0, "mean_absolute_difference_in_changes_between_members_as_percent_of_their_mean_size": 12.5}, "RPBE against r²SCAN+rVV10": {"on_each_member's_sign": {"agree": 2, "disagree": 0}, "on_each_pair's_order": {"agree": 1, "disagree": 0}, "mean_difference": -0.485, "mean_absolute_difference_as_percent_of_the_mean_size": 27.7, "mean_absolute_difference_in_changes_between_members_as_percent_of_their_mean_size": 31.2}}}, {"quantity": "the saddle's energy from the gas, in eV", "methods_and_checks": [{"for": ["α-cristobalite SiO₂(101) with 4.9 single silanols per nm²"], "about": "Plane-wave PAW DFT on slabs in the DFT code, with no zero-point terms. A learned potential proposed the structures, r²SCAN+rVV10 converged them, and any other method is a single point on those. This sort of step missed our check against measurements. Against 4 measured apparent activation energies, of silanes with silica's OH and of water with Al–CH₃, with zero-point terms added, r²SCAN+rVV10 was off by 0.27 eV on average (31% of their mean size), and too low in 2. On the same structures the error was 0.26 eV (30%) in HSE06-D3(BJ), 0.28 eV (33%) in rev-vdW-DF2, 0.48 eV (56%) in RPBE. Of 5 differences over 0.3 eV between those cases, r²SCAN+rVV10 had the right sign in 3, and was off by 0.45 eV (55%) on average. One reference was measured in supercritical CO₂, and one is our slope through two measured rates. No barrier of a metal precursor, or on a nitride, was checked. As a rough test of energies, one molecule's ligand exchanges in r²SCAN+rVV10 released this share of a whole cycle's measured heat, which includes the film's condensation: 72% for Al₂O₃. RPBE has no dispersion term, so can put a state that dispersion binds, as it does a large adsorbed molecule, far too high. The methods' agreement is therefore also counted without it. A value “on a cluster” is a hybrid's on the slab, corrected to the named method on a cluster that is cut from it, and so isn't independent of that hybrid's."}, {"for": ["β-Si₃N₄(0001) with 6.0 NH₂ and 6.0 NH per nm²"], "about": "Plane-wave PAW DFT on slabs in the DFT code, with no zero-point terms. A learned potential proposed the structures, r²SCAN+rVV10 converged them, and any other method is a single point on those. This sort of step missed our check against measurements. Against 4 measured apparent activation energies, of silanes with silica's OH and of water with Al–CH₃, with zero-point terms added, r²SCAN+rVV10 was off by 0.27 eV on average (31% of their mean size), and too low in 2. On the same structures the error was 0.26 eV (30%) in HSE06-D3(BJ), 0.28 eV (33%) in rev-vdW-DF2, 0.48 eV (56%) in RPBE. Of 5 differences over 0.3 eV between those cases, r²SCAN+rVV10 had the right sign in 3, and was off by 0.45 eV (55%) on average. One reference was measured in supercritical CO₂, and one is our slope through two measured rates. No barrier of a metal precursor, or on a nitride, was checked. As a rough test of energies, one molecule's ligand exchanges in r²SCAN+rVV10 released this share of a whole cycle's measured heat, which includes the film's condensation: 72% for Al₂O₃. RPBE has no dispersion term, so can put a state that dispersion binds, as it does a large adsorbed molecule, far too high. The methods' agreement is therefore also counted without it."}], "members": [{"member": "α-cristobalite SiO₂(101) with 4.9 single silanols per nm²", "note": "Its own record lists a doubt. Its saddle is very loose, or another motion's.", "r²SCAN+rVV10": -0.48, "HSE06-D3(BJ)": -0.42, "rev-vdW-DF2": -0.38, "RPBE": 0.11, "ωB97M-V on a cluster": -0.47}, {"member": "β-Si₃N₄(0001) with 6.0 NH₂ and 6.0 NH per nm²", "note": "Its own record lists a doubt.", "r²SCAN+rVV10": 0.12, "HSE06-D3(BJ)": 0.22, "rev-vdW-DF2": 0.16, "RPBE": 0.78, "ωB97M-V": 0.17}], "agreement": {"margin": 0.03, "all methods but RPBE and ωB97M-V on a cluster": {"on_each_member's_sign": {"agree": 2, "disagree": 0}, "on_each_pair's_order": {"agree": 1, "disagree": 0}}, "all methods": {"on_each_member's_sign": {"agree": 1, "disagree": 1}, "on_each_pair's_order": {"agree": 1, "disagree": 0}}, "HSE06-D3(BJ) against r²SCAN+rVV10": {"on_each_member's_sign": {"agree": 2, "disagree": 0}, "on_each_pair's_order": {"agree": 1, "disagree": 0}, "mean_difference": 0.08, "mean_absolute_difference_as_percent_of_the_mean_size": 26.7, "mean_absolute_difference_in_changes_between_members_as_percent_of_their_mean_size": 6.7}, "rev-vdW-DF2 against r²SCAN+rVV10": {"on_each_member's_sign": {"agree": 2, "disagree": 0}, "on_each_pair's_order": {"agree": 1, "disagree": 0}, "mean_difference": 0.07, "mean_absolute_difference_as_percent_of_the_mean_size": 23.3, "mean_absolute_difference_in_changes_between_members_as_percent_of_their_mean_size": 10.0}, "RPBE against r²SCAN+rVV10": {"on_each_member's_sign": {"agree": 1, "disagree": 1}, "on_each_pair's_order": {"agree": 1, "disagree": 0}, "mean_difference": 0.625, "mean_absolute_difference_as_percent_of_the_mean_size": 208.3, "mean_absolute_difference_in_changes_between_members_as_percent_of_their_mean_size": 11.7}}}, {"quantity": "the adsorption energy, in eV", "methods_and_checks": [{"for": ["α-cristobalite SiO₂(101) with 4.9 single silanols per nm²"], "about": "Plane-wave PAW DFT on slabs in the DFT code, with no zero-point terms. A learned potential proposed the structures, r²SCAN+rVV10 converged them, and any other method is a single point on those. This sort of step missed our check against measurements. Against 4 measured apparent activation energies, of silanes with silica's OH and of water with Al–CH₃, with zero-point terms added, r²SCAN+rVV10 was off by 0.27 eV on average (31% of their mean size), and too low in 2. On the same structures the error was 0.26 eV (30%) in HSE06-D3(BJ), 0.28 eV (33%) in rev-vdW-DF2, 0.48 eV (56%) in RPBE. Of 5 differences over 0.3 eV between those cases, r²SCAN+rVV10 had the right sign in 3, and was off by 0.45 eV (55%) on average. One reference was measured in supercritical CO₂, and one is our slope through two measured rates. No barrier of a metal precursor, or on a nitride, was checked. As a rough test of energies, one molecule's ligand exchanges in r²SCAN+rVV10 released this share of a whole cycle's measured heat, which includes the film's condensation: 72% for Al₂O₃. RPBE has no dispersion term, so can put a state that dispersion binds, as it does a large adsorbed molecule, far too high. The methods' agreement is therefore also counted without it. A value “on a cluster” is a hybrid's on the slab, corrected to the named method on a cluster that is cut from it, and so isn't independent of that hybrid's."}, {"for": ["β-Si₃N₄(0001) with 6.0 NH₂ and 6.0 NH per nm²"], "about": "Plane-wave PAW DFT on slabs in the DFT code, with no zero-point terms. A learned potential proposed the structures, r²SCAN+rVV10 converged them, and any other method is a single point on those. This sort of step missed our check against measurements. Against 4 measured apparent activation energies, of silanes with silica's OH and of water with Al–CH₃, with zero-point terms added, r²SCAN+rVV10 was off by 0.27 eV on average (31% of their mean size), and too low in 2. On the same structures the error was 0.26 eV (30%) in HSE06-D3(BJ), 0.28 eV (33%) in rev-vdW-DF2, 0.48 eV (56%) in RPBE. Of 5 differences over 0.3 eV between those cases, r²SCAN+rVV10 had the right sign in 3, and was off by 0.45 eV (55%) on average. One reference was measured in supercritical CO₂, and one is our slope through two measured rates. No barrier of a metal precursor, or on a nitride, was checked. As a rough test of energies, one molecule's ligand exchanges in r²SCAN+rVV10 released this share of a whole cycle's measured heat, which includes the film's condensation: 72% for Al₂O₃. RPBE has no dispersion term, so can put a state that dispersion binds, as it does a large adsorbed molecule, far too high. The methods' agreement is therefore also counted without it."}], "members": [{"member": "α-cristobalite SiO₂(101) with 4.9 single silanols per nm²", "note": "Its own record lists a doubt. In its adsorbed state a bond of the surface's own has already changed.", "r²SCAN+rVV10": -1.81, "HSE06-D3(BJ)": -1.8, "rev-vdW-DF2": -1.68, "RPBE": -1.21, "ωB97M-V on a cluster": -1.77}, {"member": "β-Si₃N₄(0001) with 6.0 NH₂ and 6.0 NH per nm²", "note": "Its own record lists a doubt.", "r²SCAN+rVV10": -1.11, "HSE06-D3(BJ)": -1.01, "rev-vdW-DF2": -0.98, "RPBE": -0.43, "ωB97M-V": -1.09}], "agreement": {"margin": 0.03, "all methods but RPBE and ωB97M-V on a cluster": {"on_each_member's_sign": {"agree": 2, "disagree": 0}, "on_each_pair's_order": {"agree": 1, "disagree": 0}}, "all methods": {"on_each_member's_sign": {"agree": 2, "disagree": 0}, "on_each_pair's_order": {"agree": 1, "disagree": 0}}, "HSE06-D3(BJ) against r²SCAN+rVV10": {"on_each_member's_sign": {"agree": 2, "disagree": 0}, "on_each_pair's_order": {"agree": 1, "disagree": 0}, "mean_difference": 0.055, "mean_absolute_difference_as_percent_of_the_mean_size": 3.8, "mean_absolute_difference_in_changes_between_members_as_percent_of_their_mean_size": 12.9}, "rev-vdW-DF2 against r²SCAN+rVV10": {"on_each_member's_sign": {"agree": 2, "disagree": 0}, "on_each_pair's_order": {"agree": 1, "disagree": 0}, "mean_difference": 0.13, "mean_absolute_difference_as_percent_of_the_mean_size": 8.9, "mean_absolute_difference_in_changes_between_members_as_percent_of_their_mean_size": 0.0}, "RPBE against r²SCAN+rVV10": {"on_each_member's_sign": {"agree": 2, "disagree": 0}, "on_each_pair's_order": {"agree": 1, "disagree": 0}, "mean_difference": 0.64, "mean_absolute_difference_as_percent_of_the_mean_size": 43.8, "mean_absolute_difference_in_changes_between_members_as_percent_of_their_mean_size": 11.4}}}, {"quantity": "the reaction energy, in eV"}]}